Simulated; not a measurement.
{"formula": "W2MoSe2S4", "space_group": "P3m1", "property": "piezoelectric response", "method": {"name": "r²SCAN+rVV10, from the Berry phases and stresses of strained cells, the Born charges and the vibrations at Γ, at 0 K, with the response to a field in r²SCAN", "program": "dft", "known_error": "In our tests of r²SCAN on three crystals like wurtzite, d₃₃ was 2 to 20% from the measured one, and a soft crystal's coefficients, or those whose electrons' and atoms' parts largely cancel, can be much further off."}, "notes": ["The coefficients are the independent ones of one domain, in Voigt's notation, with x along a and y in the plane of a and b. e is for a held strain, and d for a free crystal. Both change sign in the inverted crystal.", "The values leave out spin–orbit coupling."], "caution": "Some of these results are doubtful; see the notes after them.", "structure": {"cell": {"a": 3.21, "c": 19.653}, "sites": [["W", "1a", 0, 0, 0], ["W", "1b", "1/3", "2/3", 0.3163], ["Mo", "1a", 0, 0, 0.6433], ["Se", "1b", "1/3", "2/3", 0.5572], ["Se", "1b", "1/3", "2/3", 0.7293], ["S", "1a", 0, 0, 0.2375], ["S", "1a", 0, 0, 0.3951], ["S", "1b", "1/3", "2/3", 0.0788], ["S", "1b", "1/3", "2/3", 0.9212]], "relaxed_in": "r²SCAN+rVV10", "starting_structure": "a calculated one from the Alexandria database"}, "values": {"largest_longitudinal_e_C_per_m2": null, "largest_longitudinal_d_pC_per_N": null, "largest_shear_d_pC_per_N": null, "size_of_hydrostatic_d_pC_per_N": null, "largest_longitudinal_g_mV_m_per_N": null, "largest_thickness_coupling_k2_percent": null, "largest_shear_thickness_coupling_k2_percent": null, "largest_clamped_film_e31f_C_per_m2": null, "largest_harvesting_figure_GPa": null, "e_C_per_m2": null, "d_pC_per_N": null}, "ground_state": {"method": "r²SCAN+rVV10", "program": "dft", "energy_above_hull_meV_per_atom": 20, "magnetic_order": "none"}, "notes_on_the_results": {"notes": ["No reliable coefficients were found. With the atoms free, the lowest eigenvalue of the elastic constants, which counts a shear's constant twice, is −391.3 GPa, and still −14.2 GPa with the vibrations and strains stiffened by their likely error, so in this method the structure is mechanically unstable. The lowest eigenvalue belongs to the strain ε₄, with x along a and y in the plane of a and b. What the strained cells gave in r²SCAN+rVV10 follows. Those numbers are for a cell that is held in this shape, and don't count as results. Elastic constants, with the atoms free and no field: C₁₁ = 225, C₁₂ = 51.8, C₁₃ = 8.3, C₃₃ = 42.8, C₄₄ = −196 and C₁₄ = −1.0 GPa. Piezoelectric stress coefficients, with x along a and y in the plane of a and b: e₁₅ = 0.06, e₂₂ = −0.17, e₃₁ = 0.00 and e₃₃ = 0.00 C/m².", "The lowest vibration at Γ, at 4 cm⁻¹, is too near zero to tell whether the crystal would distort.", "The remaining notes are on the crystal's structure and ground state.", "At its size, the gap in r²SCAN+rVV10 is typically 20 to 40% too narrow, by our tests, and can be under half the real one."]}, "run_times": {"this_property": ["r²SCAN+rVV10 finite-difference Γ-point phonons with their ground state (9 atoms, 200 k-points): 2.7 min on 16 vCPUs (Intel Xeon).", "r²SCAN DFPT permittivity and Born charges with their ground state (9 atoms, 200 k-points, further k-points of its own for the field's response): 23 s on 16 vCPUs (Intel Xeon).", "r²SCAN+rVV10 single point with Berry-phase polarisation, 5 runs (9 atoms, 200 k-points): 22 to 55 s each on 4 vCPUs (Intel Xeon), summing to 3.2 min.", "Together these used 62 vCPU-minutes."]}}